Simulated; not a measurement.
{"formula": "SrTm2S4", "space_group": "Pnma", "property": "effective masses", "method": {"name": "r²SCAN without spin–orbit coupling or phonons, as the bare bands' conductivity masses, averaged over each edge's carriers at 300 K", "program": "Our DFT code and BoltzTraP2 26.3.1", "known_error": "We have no test with 4f electrons in the core, and in our tests against HSE06 with spin–orbit coupling, r²SCAN's mean masses were 8% off for the electrons of 12 semiconductors and 13% off for the holes of nine, which were mostly too light."}, "notes": ["A carrier's mass is the harmonic mean over directions.", "The distance to the next band is the least at one k-point, among the states within 0.1 eV of the edge.", "Real 4f levels, which are left out, can lie within the gap, and then take the place of a band edge.", "The remaining notes are on the crystal's structure and ground state.", "Tm is calculated as trivalent, with its 4f electrons held in the core, so their moment and levels are left out. Its PAW file is pslibrary's, regenerated with an added f projector that was set by agreement with VASP.", "Tm's empty 4f level may really lie below the conduction band, and narrow the gap.", "The gap in r²SCAN is usually too narrow, unless a real 4f level lies inside it."], "values": {"electron_mass_mₑ": 0.5, "electron_masses_by_direction_mₑ": {"along b": 0.29, "along c": 0.65, "along a": 1.0}, "electron_density_of_states_mass_mₑ": 0.57, "effective_density_of_conduction_states_at_300_K_per_cm3": 1.1e+19, "conduction_bottom_at": "Γ", "distance_to_the_next_conduction_band_eV": 0.31, "hole_mass_mₑ": 0.94, "hole_masses_by_direction_mₑ": {"along a": 0.48, "along c": 1.4, "along b": 2.5}, "hole_density_of_states_mass_mₑ": 1.4, "effective_density_of_valence_states_at_300_K_per_cm3": 4.1e+19, "valence_top_at": "Γ", "distance_to_the_next_valence_band_eV": 0.06}, "structure": {"cell": {"a": 11.948, "b": 3.932, "c": 14.167}, "sites": [["Sr", "4c", 0.2409, 0.25, 0.163], ["Tm", "4c", 0.0639, 0.25, 0.3894], ["Tm", "4c", 0.082, 0.25, 0.9001], ["S", "4c", 0.0869, 0.25, 0.5769], ["S", "4c", 0.2944, 0.25, 0.8302], ["S", "4c", 0.373, 0.25, 0.5276], ["S", "4c", 0.4745, 0.25, 0.2841]], "relaxed_in": "r²SCAN", "starting_structure": "a calculated one from the Materials Project"}, "ground_state": {"method": "r²SCAN", "program": "our DFT code", "energy_above_hull_meV_per_atom": 0, "magnetic_order_without_4f_moments": "none"}, "run_times": {"this_property": ["Our DFT code, r²SCAN single point with band energies, 6 runs (28 atoms, 20 k-points): from 15 s (bands at 28 k-points) to 63 s (bands at 320 k-points) on 16 vCPUs (AMD EPYC), summing to 4.0 min.", "Our DFT code, r²SCAN single point with band energies (28 atoms, 20 k-points, bands at 1 k-point): 22 s on 4 vCPUs (AMD EPYC).", "BoltzTraP2, band interpolation and Boltzmann transport (28 atoms, 9 bands, 408 irreducible k-points): 12 s on 4 vCPUs (AMD EPYC).", "Together these used 67 vCPU-minutes."]}}